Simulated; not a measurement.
{"formula": "Ag2BiS3", "space_group": "P-1", "property": "surface energy and work function", "of": {"face": "(2 1 2)", "termination": "Ag2BiS3, with Ag2BiS3 at 2.71 Å beneath it as cut"}, "method": {"name": "r²SCAN on a slab", "program": "dft", "known_error": "In our r²SCAN tests, work functions were 0.2 eV too low on average and up to 0.7 (37 faces of 16 crystals), and five elements' mean surface energies within 21% of measurement; compounds' are untested."}, "notes": ["The surface stress is rough: in our test on one face of a metal, it went from 0.8 to 1.9 N/m with the mesh and the thickness.", "The cut breaks 8.5 Ag–S (2.61 to 2.85 Å) and 4.3 Bi–S (2.78 to 2.83 Å) bonds per nm², for the two new faces together.", "The slab is bare and stoichiometric. A learned potential (PET-OMat) chose its cut and starting positions, from which r²SCAN relaxed it, with its middle held. A reconstruction may have been missed, and no other thickness was tried.", "The values leave out spin–orbit coupling."], "structure": {"cell": {"a": 6.635, "b": 6.851, "c": 6.779, "alpha": 60.54, "beta": 71.96, "gamma": 82.07}, "sites": [["Ag", "1a", 0, 0, 0], ["Ag", "1f", 0.5, 0, 0.5], ["Ag", "2i", -0.0081, 0.6558, 0.678], ["Bi", "2i", 0.4965, 0.6648, 0.1721], ["S", "2i", 0.2326, 0.0451, 0.2228], ["S", "2i", 0.2012, 0.3297, 0.6234], ["S", "2i", 0.2864, 0.6823, 0.8594]], "relaxed_in": "r²SCAN", "starting_structure": "a calculated one from the Alexandria database", "slab": {"atoms": 48, "thickness_A": 10.9, "surface_cell": {"a": 7.88, "b": 11.93, "gamma": 90.7}}}, "values": {"surface_energy_J_per_m2": 0.4, "work_function_eV": 5.14, "tensile_surface_stress_averaged_over_directions_N_per_m": 0.4, "outer_atoms_move_out_from_slab_middle_A": {"S": {"least": -0.16, "greatest": 0.03}, "Ag": -0.07, "Bi": -0.11}}, "ground_state": {"method": "r²SCAN", "program": "dft", "energy_above_hull_meV_per_atom": 43, "magnetic_order": "none"}, "notes_on_the_results": {"notes": ["Another cut of this face gives 0.35 J/m², as the mean of its two sides."]}, "run_times": {"this_property": ["The learned potential PET-OMat, first guess at the structure, which DFT may not use (12 atoms): 9 s on 4 vCPUs (AMD EPYC).", "The learned potential PET-OMat, screening and relaxations of candidate slabs, 3 runs (at most 112 atoms): from 92 s (1 face) to 11 min (19 faces) on 16 vCPUs (AMD EPYC), summing to 15 min.", "r²SCAN relaxation in a fixed cell, 5 runs (cell with vacuum): from 1.7 min (36 atoms, 24 k-points, 7 steps) to 6.5 min (48 atoms, 20 k-points, 11 steps) on 16 vCPUs (Intel Xeon), summing to 16 min.", "r²SCAN single point, 8 runs: from 56 s (12 atoms, 840 k-points) to 3.4 min (48 atoms, 35 k-points, cell with vacuum) on 16 vCPUs (Intel Xeon), summing to 16 min.", "Together these used 12 vCPU-hours.", "These runs were for 5 cuts of its faces together."]}}